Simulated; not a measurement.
{"formula": "WMo3B4", "space_group": "Imm2", "property": "relaxed structure and formation energy", "method": {"name": "r²SCAN", "program": "dft", "known_error": "On alloys and other crystals with few anions or none in our tests, it missed measured formation enthalpies by 0.05 eV per atom and volumes by 1.5% on average. Its competing phases and elements may have used one too. Put on one zero, their energies agreed within 0.13 meV per atom in nine of ten, but about one magnetic run in fifty ended in another state."}, "notes": ["A learned potential took the relaxation's first steps, and DFT finished it. No distortion of lower symmetry was looked for, except any that an order of spins or orbitals brings, so the crystal may be unstable against one.", "The values with spin–orbit coupling rest on a further run, with no atom moved. All the others leave it out.", "The hull is built from a list of measured and predicted phases of these elements, in the same method. Most of those were relaxed by a learned potential and then loosely by DFT, which in a few left the potential's cell as it was.", "In our tests the cohesive energies of 22 transition metals missed by 0.4 eV per atom on average, and a compound carries its elements' errors in proportion.", "The states at the Fermi level are averaged over about 0.1 eV.", "A label such as Mo1 counts that element's sites, in the structure's order.", "The formation energy is relative to bcc W, bcc Mo and α-rhombohedral B.", "Our list of phases has no other structure of this formula, so none was compared."], "structure": {"cell": {"a": 3.117, "b": 3.121, "c": 16.946}, "sites": [["W", "2a", 0, 0, 0], ["Mo", "2a", 0, 0, 0.3946], ["Mo", "2b", 0, 0.5, 0.2507], ["Mo", "2b", 0, 0.5, 0.6437], ["B", "2a", 0, 0, 0.5414], ["B", "2a", 0, 0, 0.8525], ["B", "2b", 0, 0.5, 0.1026], ["B", "2b", 0, 0.5, 0.7917]], "relaxed_in": "r²SCAN", "before_relaxation": {"source": "a calculated one from the Open Quantum Materials Database", "space_group": "Imm2", "cell": {"a": 3.129, "b": 3.133, "c": 17.039}, "sites": [["W", "2a", 0, 0, 0], ["Mo", "2a", 0, 0, 0.3943], ["Mo", "2b", 0, 0.5, 0.2506], ["Mo", "2b", 0, 0.5, 0.6437], ["B", "2a", 0, 0, 0.5413], ["B", "2a", 0, 0, 0.8524], ["B", "2b", 0, 0.5, 0.1027], ["B", "2b", 0, 0.5, 0.7914]]}}, "values": {"formation_energy_eV_per_atom": -0.492, "energy_above_hull_meV_per_atom": 0, "cohesive_energy_eV_per_atom": 6.7, "band_gap_eV": 0.0, "states_at_fermi_level_per_eV_per_atom": 0.31, "unenhanced_sommerfeld_coefficient_mJ_per_K2_per_mol_of_atoms": 0.73, "density_g_per_cm3": 10.37, "volume_Å3_per_atom": 10.3, "magnetic_order": "none", "formation_energy_with_spin_orbit_eV_per_atom": -0.485, "band_gap_with_spin_orbit_eV": 0.0, "states_at_fermi_level_with_spin_orbit_per_eV_per_atom": 0.31, "dimensions_of_bonding": 3, "is_polar": true, "nearest_neighbours_Å": {"B–B": 1.87, "Mo–B": 2.31, "W–B": 2.31}, "neighbours": {"W": "7 B (4 at 2.31, 2 at 2.34 and 1 at 2.50 Å), 6 Mo (4 at 2.84 and 2 at 2.89 Å) and 4 W at 3.12 Å", "Mo1": "7 B (4 at 2.32, 2 at 2.34 and 1 at 2.49 Å), 4 W at 2.84 Å and 6 Mo (2 at 2.89 and 4 at 3.12 Å)", "Mo2": "7 B (4 at 2.31, 2 at 2.32 and 1 at 2.51 Å) and 10 Mo (4 at 2.86, 2 at 2.89 and 4 at 3.12 Å)", "Mo3": "7 B (4 at 2.31, 2 at 2.33 and 1 at 2.51 Å), 8 Mo (4 at 2.86 and 4 at 3.12 Å) and 2 W at 2.89 Å", "B1": "2 B at 1.87 Å (113° apart), 4 W at 2.31 Å and 3 Mo (2 at 2.33 and 1 at 2.49 Å)", "B2": "2 B at 1.87 Å (113° apart), 6 Mo at 2.32 Å and 1 W at 2.50 Å", "B3": "2 B at 1.87 Å (113° apart), 5 Mo (4 at 2.31 and 1 at 2.51 Å) and 2 W at 2.34 Å", "B4": "2 B at 1.87 Å (113° apart) and 7 Mo (4 at 2.31, 2 at 2.34 and 1 at 2.51 Å)"}, "lowest_mixture_of_other_formulas": [{"formula": "MoB", "space_group": "I4_1/amd", "share_of_atoms": 0.5, "formation_energy_eV_per_atom": -0.525, "structure_is_from": "the Materials Project"}, {"formula": "WMoB2", "space_group": "I4_1md", "share_of_atoms": 0.5, "formation_energy_eV_per_atom": -0.458, "structure_is_from": "OQMD"}], "energy_above_that_mixture_meV_per_atom": -1}, "notes_on_the_results": {"notes": ["The relaxed crystal is itself among the listed phases, one from OQMD.", "No lower state came from starting with parallel spins."]}, "run_times": {"relaxation_and_ground_state": ["The learned potential PET-MAD, first guess at the structure, which DFT may not use (8 atoms): 12 s on 4 vCPUs (AMD EPYC).", "r²SCAN single point, 5 runs (8 atoms): from 9 s (480 k-points, light settings) to 22 s (1,024 k-points) on 4 vCPUs (AMD EPYC), summing to 75 s.", "r²SCAN relaxation, 2 runs (8 atoms): 10 s (480 k-points, 6 steps) and 13 s (1,024 k-points, 4 steps) on 16 vCPUs (AMD EPYC).", "r²SCAN single point with band energies (8 atoms, 560 k-points, bands at 451 k-points): 13 s on 16 vCPUs (AMD EPYC).", "r²SCAN single point with density of states (8 atoms, 243 k-points, 1,944-point k-mesh for the density of states): 17 s on 4 vCPUs (AMD EPYC).", "r²SCAN+SOC single point with density of states (8 atoms, 243 k-points, 1,944-point k-mesh for the density of states): 22 s on 16 vCPUs (AMD EPYC).", "Together these used 22 vCPU-minutes."]}}